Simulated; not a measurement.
{"formula": "NiSO3·6H2O", "space_group": "R3", "property": "refractive index and optical absorption", "method": {"name": "r²SCAN+U+rVV10 by independent particles, moved to HSE06's gap, without excitons, local fields, phonons or spin–orbit coupling", "program": "dft", "known_error": "We have no test on magnets, and in our tests on 54 other crystals with direct gaps over 1.2 eV, it missed the refractive index measured below the gap by 3% on average."}, "notes": ["In a magnet one shift for all transitions is crude, and those within an ion's own shell, which colour many such crystals, are missing.", "The onsets share the error of HSE06's gap. In our tests on 44 magnetic insulators of 3d metals, HSE06 missed the measured gap, mostly an edge of absorption, by 0.7 eV on average, and was usually too wide.", "Coordinates of k are in the reciprocal axes of the conventional cell.", "The remaining notes are on the crystal's structure and ground state.", "In our tests on oxides of divalent Mn or Ni, the gap in r²SCAN with a U was mostly too narrow, by up to 1.8 eV.", "r²SCAN+U+rVV10 can choose the wrong magnetic order, or give one to a crystal that really has none."], "caution": "Some of these results are doubtful; see the notes after them.", "values": {"refractive_index_at_long_wavelengths": 1.54, "electronic_permittivity": 2.39, "refractive_index_at_589_nm": 1.56, "refractive_index_at_589_nm_by_polarisation": {"across c": 1.57, "along c": 1.53}, "birefringence_at_long_wavelengths": 0.041, "birefringence_at_589_nm": 0.043, "abbe_number": 63, "onset_of_direct_absorption_at_1_per_μm_eV": 5.75, "onset_above_band_gap_eV": 0.07, "onset_of_direct_absorption_at_10_per_μm_eV": 7.2, "direct_absorption_at_589_nm_per_μm": 0, "efficiency_of_an_ideal_solar_cell_0.5_μm_thick_by_direct_absorption_percent": 0.0}, "measured": ["Measured: refractive index 1.509 (hexagonal, single crystal, at 546 nm, along c, green Hg light).", "Measured: refractive index 1.552 (single crystal, at 589 nm, in the basal plane).", "Measured: refractive index 1.509 (single crystal, at 589 nm, along c).", "Measured: refractive index 1.552 (hexagonal, single crystal, at 546 nm, in the basal plane, green Hg light)."], "structure": {"cell": {"a": 8.67, "c": 9.063}, "sites": [["Ni", "3a", 0, 0, 0.0043], ["H", "9b", 0.0152, 0.5972, 0.7837], ["H", "9b", 0.0262, 0.8435, 0.2471], ["H", "9b", 0.0399, 0.4832, 0.5073], ["H", "9b", 0.134, 0.3665, 0.5042], ["S", "3a", 0, 0, 0.4996], ["O", "9b", 0.0008, 0.2023, 0.8882], ["O", "9b", 0.0525, 0.8715, 0.4276], ["O", "9b", 0.1431, 0.6701, 0.8088]], "relaxed_in": "r²SCAN+U+rVV10 (U = 2.4 eV on Ni)", "starting_structure": "a calculated one from the Open Quantum Materials Database"}, "ground_state": {"method": "r²SCAN+U+rVV10", "program": "dft", "energy_above_hull_meV_per_atom": 28, "magnetic_order": "ferromagnetic", "kind_of_order_is_decided_in_this_method": false}, "notes_on_the_results": {"notes": ["Every transition is moved up by 1.23 eV, which makes the least direct gap 5.70 eV, as in HSE06. The band gap in HSE06 is 5.68 eV, and without phonons nothing is absorbed between the two.", "The transition across r²SCAN+U+rVV10's least direct gap, at the zone-boundary point k = (0, 1, 0.5), is forbidden or nearly so: its Kane energy 2|p|²/m is under 0.01 eV. The first transition at that point whose mean Kane energy is 1 eV or more lies 1.69 eV higher.", "Some polarisation reaches 1 per μm at 5.74 eV, but from 5.80 to 6.56 eV none does, and only at 6.59 eV do they all. By axis, it is first reached at 6.57 eV across c and 5.74 eV along c. In between, the strongest absorption falls back to 0.00 per μm, at 6.04 eV.", "Up to 13 eV, the mean ε₂, smoothed by 0.1 eV, has peaks of 1.9 at 7.3 eV, 1.5 at 8.8 eV and 1.6 at 10.3 eV.", "A weaker band lies below the main absorption, and the onset at 1 per μm may be either's.", "The remaining notes are on the crystal's structure and ground state.", "The magnetic order is undecided, since the lowest states are too close to rank with confidence."]}, "run_times": {"this_property": ["HSE06 single point with band energies (23 atoms, 32 k-points, bands at 1 k-point, spin-polarised): 26 s on 16 vCPUs (AMD EPYC).", "r²SCAN+U+rVV10 single point with independent-particle optics (23 atoms, 256 k-points, 103 bands, k·p interpolation between the k-points, spin-polarised): 44 s on 16 vCPUs (AMD EPYC).", "r²SCAN+U+rVV10 single point with independent-particle optics (23 atoms, 256 k-points, 1 k-point for the optics, 39 empty bands, spin-polarised): 50 s on 16 vCPUs (AMD EPYC).", "Together these used 32 vCPU-minutes."]}}